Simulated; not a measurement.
{"formula": "Cu2HgSiS4", "space_group": "Pmn2_1", "property": "point defect", "of": {"defect": "Ni on Cu's site"}, "method": {"name": "HSE06 supercell at one k-point, with the atoms held where r²SCAN left them after a search in PBEsol, and corrected for its size", "program": "VASP 6.6.1, with our DFT code for the band gap and the permittivities, and pydefect 0.10.1 for the correction", "known_error": "Twelve levels of V to Ni in five semiconductors, none an oxide or halide, lay 0.2 eV too near the valence band on average and up to 0.75."}, "notes": ["Charges from +3 to −1 were calculated, in a supercell of 64 atoms whose images lie 11.8 Å apart. There, at one mean-value k-point, away from Γ, VASP relaxed 22 defect structures with PBEsol, and then, with r²SCAN, the best at each charge that the defect held. A relaxation stops, often at its first step in the second functional, once it is predicted to gain under 4 meV more in the first or 8 meV in the second, and that gain is counted. One that runs out of steps may have up to 50 meV left. The size correction (after Kumagai and Oba) uses a static permittivity of 10.2 to 15.0 by axis.", "VASP then ran HSE06 on three of the defect's structures and on the perfect cell, with the atoms held. Those are the states that were stable in r²SCAN or might become so, and the hybrid hasn't tested any other charge. The valence-band top is the perfect cell's highest level, moved by r²SCAN's step from its k-point to the true top, and the gap of 1.6 eV is HSE06's by our DFT code. These values leave out spin–orbit coupling, which hardly changes the ground state's gap.", "Where Ni has a partly filled d or f shell, its levels are less sure, since its structures and spins are r²SCAN's, and a hybrid too can misplace such a shell.", "Only the nearest neighbours are listed, so longer bonds may be left out.", "The remaining notes are on the crystal's structure and ground state.", "r²SCAN puts Cu's and Ag's filled d levels too high, so such a compound's gap is typically 0.6 to 1.1 eV too narrow, and can close."], "values": {"host_band_gap_eV": 1.64, "stable_charges": [1, 0], "transition_levels": [{"charges": "+1/0", "above_valence_band_eV": 0.58, "below_conduction_band_eV": 1.06}]}, "structure": {"cell": {"a": 7.609, "b": 6.447, "c": 6.266}, "sites": [["Cu", "4b", 0.2489, 0.1734, 0], ["Hg", "2a", 0, 0.3478, 0.4948], ["Si", "2a", 0, 0.6813, 0.0055], ["S", "2a", 0, 0.3576, 0.0893], ["S", "2a", 0, 0.7116, 0.6647], ["S", "4b", 0.2228, 0.8407, 0.1362]], "relaxed_in": "r²SCAN", "starting_structure": "a calculated one from the Materials Project"}, "ground_state": {"method": "r²SCAN", "program": "our DFT code", "energy_above_hull_meV_per_atom": 0, "magnetic_order": "none"}, "notes_on_the_results": {"notes": ["As the Fermi level rises through the gap, the defect's charge goes from +1 to 0. (+1/0) lies 0.58 eV above the valence-band top and 1.06 eV below the conduction-band bottom. No negative state was found to be stable in the gap.", "Counting from the valence-band top, the study from r²SCAN's energies, in the same gap, has (+1/0) at 0.86 eV; (0/−1) at 1.60 eV.", "At a charge of +1, with two unpaired electrons and 83% of the atoms' spin on one Ni, it has 4 S at 2.27 to 2.30 Å, where Cu had 4 S at 2.30 Å. At a charge of 0, with one unpaired electron and 94% of the atoms' spin on one Ni, it has 4 S at 2.26 to 2.28 Å, where Cu had 4 S at 2.30 Å."]}, "run_times": {"this_property": ["Our DFT code, r²SCAN single point (16 atoms, 36 k-points): 13 s on 4 vCPUs (AMD EPYC).", "Our DFT code, HSE06 single point with band energies (16 atoms, 54 k-points, bands at 2 k-points): 2.4 min on 16 vCPUs (AMD EPYC).", "Our DFT code, r²SCAN single point with band energies (16 atoms, 64 k-points, bands at 4 k-points): 13 s on 4 vCPUs (AMD EPYC).", "Our DFT code, r²SCAN DFPT Γ-point phonons, permittivity and Born charges with their ground state (16 atoms, 120 k-points, 504-point k-mesh for the density and further k-points of its own for the field's response): 3.1 min on 16 vCPUs (AMD EPYC).", "pydefect, finite-size charge corrections, 23 runs: 2 s each on 4 vCPUs, summing to 46 s.", "Its runs, timed or not, include those on the perfect crystal, and the semilocal search for the defect's structures."]}}